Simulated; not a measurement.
{"formula": "VFe3Pt4", "space_group": "Pmma", "property": "magnetic ground state among collinear orders", "method": {"name": "r²SCAN", "program": "dft", "known_error": "On metals of V to Ni other than oxides and halides in our tests, it told rightly whether a magnet has a net moment or is an antiferromagnet in 82 of 96, made strong magnets' net moments 14% too large on average, and gave moments to 13 of 22 that have no magnetic order. Its competing phases and elements may have used any of our builds. Put on one zero, their energies agreed within 0.13 meV per atom in nine of ten, but about one magnetic run in fifty ended in another state."}, "notes": ["The moments are spins alone, and a site's is that within a sphere whose radius is about 0.4 of its atom's shortest bond.", "A label such as Fe1 counts that element's sites, in the structure's order.", "The values with spin–orbit coupling rest on a further run, with no atom moved and the spins started along c. All the others leave it out.", "Moments that are too large can reverse the polarisation's sign, as they do in iron.", "r²SCAN puts the magnetic metals Cr, Fe and Co too low in energy beside many of their compounds, so one that has been made can seem unstable, most of all where that element is among its competing phases.", "In our tests r²SCAN made most magnetic metals' net moments too large, a few by over half. A weak moment can be several times too large, and even a large one may not be real."], "caution": "Some of these results are doubtful; see the notes after them.", "structure": {"cell": {"a": 8.831, "b": 5.44, "c": 4.664}, "sites": [["V", "2a", 0, 0, 0], ["Fe", "2b", 0, 0.5, 0], ["Fe", "2e", 0.25, 0, 0.3434], ["Fe", "2f", 0.25, 0.5, 0.3445], ["Pt", "4h", 0, 0.2503, 0.5], ["Pt", "4k", 0.25, 0.251, 0.8546]], "relaxed_in": "r²SCAN", "starting_structure": "a calculated one from the Alexandria database"}, "values": {"magnetic_order": "ferrimagnetic", "kind_of_order_is_decided_in_this_method": true, "net_moment_μB_per_formula_unit": 8.78, "magnetisation_T": 0.91, "site_moments_μB": {"V": -1.61, "Fe1": 3.19, "Fe2": 3.28, "Fe3": 3.32, "Pt1": 0.3, "Pt2": 0.3}, "spin_polarisation_at_fermi_level_percent": -33, "with_spin_orbit": {"sizes_of_spin_moments_μB": {"V": 1.58, "Fe": {"from": 3.18, "to": 3.31}, "Pt": 0.29}, "net_spin_moment_μB_per_formula_unit": 8.76}, "without_it_on_the_same_k_points": {"sizes_of_spin_moments_μB": {"V": 1.61, "Fe": {"from": 3.19, "to": 3.31}, "Pt": 0.3}, "net_spin_moment_μB_per_formula_unit": 8.76}, "list_of_orders": [{"order": "the ground state's order (spins opposed in all of the Fe1–V pairs at 2.72 Å, none of the Fe2–Fe3 pairs at 2.72 Å, all of the Fe2–V pairs at 2.73 Å and none of the Fe1–Fe3 pairs at 3.77 Å)", "energy_meV_per_magnetic_atom": 0}, {"order": "spins opposed in all of the Fe1–V pairs at 2.72 Å, none of the Fe2–Fe3 pairs at 2.72 Å, all of the Fe2–V pairs at 2.73 Å and all of the Fe1–Fe3 pairs at 3.77 Å", "energy_meV_per_magnetic_atom": 12.1}, {"order": "spins opposed in all of the Fe1–V pairs at 2.72 Å, all of the Fe2–Fe3 pairs at 2.72 Å, all of the Fe2–V pairs at 2.73 Å and all of the Fe1–Fe3 pairs at 3.77 Å", "energy_meV_per_magnetic_atom": 17.6}]}, "ground_state": {"method": "r²SCAN", "program": "dft", "energy_above_hull_meV_per_atom": 27}, "notes_on_the_results": {"notes": ["By their coarse meshes of k-points, the list's energies can be several meV off.", "The polarisation is averaged over about 0.1 eV, and is negative since it favours the minority spin.", "Spins are opposed in all of the Fe1–V pairs at 2.72 Å and in none of the Fe2–Fe3 pairs at 2.72 Å.", "This is the lowest state found from 57 collinear starts. The list's distances and energies, per V or Fe atom, are from rougher runs with fewer k-points, on the structure relaxed from parallel spins. Some spins of a parallel start turned over by themselves, so there is no relaxed parallel state to compare with. The list leaves out further states, from +25 up."]}}